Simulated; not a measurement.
{"material": "amorphous Hf₆₇Ba₁₈La₁₅ oxide", "family": "optical oxide films and glasses", "design": {"base": "Hf", "second": "La", "second_percent": 15, "third": "Ba", "third_percent": 18, "fourth": null, "fourth_percent": 0}, "nominal_atomic_percent": {"Ba": 6.56, "Hf": 24.41, "La": 5.46, "O": 63.57}, "method": "The learned potential PET-MAD-S 1.6 cooled 6 melts of about 101 atoms (starting temperature 4400 to 4500 K) at 98 to 99 K/ps, with its pressure corrected to DFT's, to 45% of their starting temperature, and then to 300 K in a few ps. r²SCAN+rVV10 then relaxed each glass's atoms and volume at 0 K. Springs kept the hot anions from pairing. So fast a quench leaves more disorder than a real glass has, and the composition may really crystallise or unmix. VASP then calculated the cells in r²SCAN+rVV10 at one k-point, without spin. A cell counts as relaxed if no force is over 0.15 eV/Å. A learned potential proposes how the ions follow a strain or a field, and directions in which it slides are pinned. That can leave one cell's modulus a fifth too high. The moduli are Voigt's averages, an upper bound. Neighbours are counted within 1.32 times the cation's usual distance to its three nearest anions, and their means are over the cations. The mean bond length averages each kind of bond's median. The formation energy is from the elements' crystals and molecules, whose runs had their own cutoff and k-meshes, with no correction. The electrons' responses are plain r²SCAN's. The spectrum is of independent electrons on a finer mesh, with the empty bands raised by HSE06's shift. Tauc's line is fitted where α is 30,000 to 200,000 per cm, and no gap is given where it ends well below the cells' lowest transitions. The index is at 633 nm, from ε∞ in a finite field, with that spectrum's dispersion.", "check_against_measurements": {"summary": "Against measurements on dense films and bulk glasses of oxides and oxynitrides, this method's mean error, and its root-mean-square error in a change, were: density 1% low and 5% (45 cases); Young's modulus 18% low and 21% (29 cases); index 1% high and 3% (34 cases); dielectric constant κ 3% low and 37% (76 cases); Tauc gap 13% low and 23% (31 cases, and 1 with no value). Over amorphous materials of all sorts, they were 1% high and 2% for 50 bond lengths, and 1% high and 13% for 53 coordination numbers. No formation energy or thermal conductivity was compared.", "properties": {"density": {"bar": "met", "least_change_taken_as_resolved": "12%"}, "Young's modulus": {"bar": "missed, with an error in a change of 21% (23% among films), against a bar of 11% and 64% for predicting no change", "least_change_taken_as_resolved": "26%"}, "refractive index": {"bar": "missed, with an error in a change of 4.1% among films, against a bar of 3.5% and 19% for predicting no change", "least_change_taken_as_resolved": "7%"}, "dielectric constant κ": {"bar": "missed, with an error in a change of 37% (45% among films), against a bar of 15% and 90% for predicting no change", "least_change_taken_as_resolved": "57%"}, "Tauc gap": {"bar": "missed, with an error in a change of 23%, against a bar of 9% and 39% for predicting no change", "least_change_taken_as_resolved": "26%"}, "mean bond length": {"bar": "missed, with an error in a change of 2.7% among films, against a bar of 2% and 22% for predicting no change", "least_change_taken_as_resolved": "4%"}, "mean coordination number": {"bar": "missed, with an error in a change of 13% (15% among films), against a bar of 10% and 69% for predicting no change", "least_change_taken_as_resolved": "17%"}}}, "density_g_per_cm3": {"mean": 7.905, "standard_error": 0.043, "cells": 6}, "youngs_modulus_gpa": {"mean": 93.585, "standard_error": 2.278, "cells": 6}, "refractive_index": {"mean": 1.999, "standard_error": 0.008, "cells": 4}, "static_dielectric_constant": {"mean": 17.972, "standard_error": 0.579, "cells": 4}, "tauc_gap_ev": {"mean": 5.484, "standard_error": 0.019, "cells": 4}, "mean_coordination": {"mean": 6.418, "standard_error": 0.049, "cells": 6}, "mean_bond_length_angstrom": {"mean": 2.297, "standard_error": 0.008, "cells": 6}, "formation_energy_ev_per_atom": {"mean": -3.669, "standard_error": 0.004, "cells": 6}, "reuss_lower_bound_on_youngs_modulus_gpa": 75.168, "neighbours": {"Ba": {"O": {"number": 7.692, "median_distance_angstrom": 2.774}}, "Hf": {"O": {"number": 5.973, "median_distance_angstrom": 2.085}}, "La": {"O": {"number": 6.882, "median_distance_angstrom": 2.481}}, "O": {"Ba": {"number": 0.781, "median_distance_angstrom": 2.774}, "Hf": {"number": 2.286, "median_distance_angstrom": 2.085}, "La": {"number": 0.609, "median_distance_angstrom": 2.481}}}, "spectrum": {"note": "Near and below the gap it includes the defect states that so fast a quench leaves.", "photon_energy_ev": [4.5, 5.0, 5.5, 6.0, 6.5, 7.0, 7.5, 8.0, 8.5], "epsilon_2": [0.0, 0.0, 0.049, 0.384, 1.403, 2.838, 4.039, 4.588, 4.737]}, "notes_on_the_results": {"remarks": ["HSE06's highest filled and lowest empty levels at Γ, which may be a defect's, lie 5.38, 5.13, 5.02, 5.30 eV apart in the cells. It puts the six levels on each side of the gap 1.08 eV further apart, on average, than r²SCAN does.", "Tauc's line is fitted to the cells' mean r²SCAN spectrum of independent electrons, raised by that much, where α is 30,000 to 200,000 cm⁻¹. α first reaches 10,000 cm⁻¹ at 5.60 eV and 100,000 cm⁻¹ at 6.25 eV.", "The cells' own indices are 2.011, 1.984, 1.987, 2.014, and those cells' mean density is 7.886 g/cm³."]}, "run_times": ["melt and quench on the learned potential PET-MAD-S 1.6 (with VASP's single points, to correct its pressure), 6 runs (99 to 104 atoms): 7,677 to 9,636 s each on 4 vCPUs (AMD EPYC).", "r²SCAN+rVV10 relaxation in VASP, 6 runs (99 to 104 atoms): 394 to 2,908 s each on 16 vCPUs (AMD EPYC, Intel Xeon).", "r²SCAN response to a field in VASP, 4 runs (99 to 104 atoms): 2,392 to 5,362 s each on 16 vCPUs (AMD EPYC).", "r²SCAN+rVV10 force constants in VASP, 4 runs (99 to 104 atoms): 999 to 1,308 s each on 16 vCPUs (AMD EPYC).", "r²SCAN+rVV10 elastic constants in VASP, 6 runs (99 to 104 atoms): 1,529 to 5,395 s each on 16 vCPUs (AMD EPYC).", "HSE06 levels in VASP, 4 runs (99 to 104 atoms): 325 to 736 s each on 16 vCPUs (AMD EPYC, Intel Xeon).", "r²SCAN optical spectrum in VASP, 4 runs (99 to 104 atoms): 1,117 to 2,286 s each on 16 vCPUs (AMD EPYC)."]}